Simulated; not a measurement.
{"formula": "Ca2RhPt3Ge4", "space_group": "P-4m2", "property": "optical response and colour of a metal", "method": {"name": "r²SCAN", "program": "dft", "known_error": "In our tests on 21 metals, its reflectance near 633 nm missed the measured one by 4 percentage points in the median, but by 19 to 28 in copper, TiN and AuAl₂, and in an earlier test by 38 in VN."}, "notes": ["The spectrum is that of independent particles, without local fields or spin–orbit coupling. The free electrons' damping isn't calculated, but taken as 0.1 eV. The transitions between bands are smeared by 0.1 eV, and their lifetimes, which would smooth peaks and dips, are left out.", "A reflectance is a flat surface's at normal incidence, and the colour is that of its mirror reflection in daylight. They and ε are means over polarisations. The film is free-standing and has that mean ε, and the sunlight is AM1.5G. The sphere is far smaller than the wavelength, and a value for a range is a mean over photon energy.", "The lowest plasmon is taken as the first energy at which ε₁ rises through zero with an ε₂ under 2, or under 5 if that zero is sharp. The strongest peak of energy loss can lie far higher. Over 8 eV ε₁ often grazes zero, so the plasmon can be many eV wide, and another zero could have counted. Its energy hasn't been tested against measurement."], "values": {"unscreened_plasma_energy_of_free_electrons_eV": 4.29, "least_unscreened_plasma_energy_over_polarisations_eV": 2.09, "polarisation_of_plasmon_and_onset": "across c", "lowest_plasmon_eV": 15.05, "interband_onset_eV": null, "reflectance_percent": {"450 nm": 46, "550 nm": 64, "633 nm": 60, "650 nm": 60}, "permittivity_at_633_nm": {"ε1": -7.2, "ε2": 18}, "interband_ε2": {"0.5 eV": 52, "0.75 eV": 51, "1 eV": 41, "1.25 eV": 31, "1.5 eV": 28, "2 eV": 17, "3 eV": 7.7, "5 eV": 6.2}, "plasmonic_quality_−ε1/ε2_at_633_nm": 0.41, "colour_CIELAB": {"L*": 83, "a*": -6, "b*": 14, "C*": 15}, "sunlight_absorbed_by_an_opaque_piece_percent": 38, "daylight_through_a_10_nm_film_percent": 31, "width_of_hyperbolic_range_eV": 0.0, "absorption_of_a_small_sphere_in_water_um2_per_um3": {"400 to 700 nm": 26, "700 to 1350 nm": 5.0}, "mean_interband_ε2_from_800_to_2500_nm": 41}, "structure": {"cell": {"a": 4.179, "c": 10.517}, "sites": [["Ca", "2g", 0, 0.5, 0.2512], ["Rh", "1a", 0, 0, 0], ["Pt", "1b", 0.5, 0.5, 0], ["Pt", "2g", 0, 0.5, 0.634], ["Ge", "1c", 0.5, 0.5, 0.5], ["Ge", "1d", 0, 0, 0.5], ["Ge", "2g", 0, 0.5, 0.8687]], "relaxed_in": "r²SCAN", "starting_structure": "a calculated one from the Alexandria database"}, "ground_state": {"method": "r²SCAN", "program": "dft", "energy_above_hull_meV_per_atom": 3, "magnetic_order": "none"}, "notes_on_the_results": {"notes": ["The free electrons' plasma energy is 4.29 eV (5.0 across c and 2.1 along c). The plasmon is given for light polarised across c, where the crystal conducts best. That polarisation's ε₁ first rises through zero at 3.37 eV, but with an ε₂ of 6.3 that is too damped to count as a plasmon. The lowest zero that is sharp, or has little loss, is the plasmon at 15.05 eV.", "Up to 8 eV, the mean ε₂ of the transitions between bands has local peaks of 52 at 0.6 eV and 7.6 at 4.0 eV. For light polarised across c, the ε₂ of the transitions between bands is already over 1 at 0.3 eV, the lowest energy that is looked at, so no onset is given. A clear window, in which it stays under 1 just above the plasmon, is looked for only where the plasmon lies under 5 eV.", "At 633 nm, by axis, ε is −4.4 + 16i across c and −13 + 21i along c. Depending on the polarisation, it reflects 56% across c and 68% along c, a contrast of 12 points.", "Between 0.5 and 5 eV, a small sphere of it in water absorbs with its most prominent peak at 3.19 eV, where its cross-section for each volume is 43 μm² per μm³ and ε is −1.3 + 7.1i for the polarisation that absorbs most. By 5 eV that cross-section has risen further, to 53. The sphere's plasmon needs ε₁ near −3.5 and a small ε₂.", "From 5.67 eV to 7.21 eV, ε₁ is negative for one polarisation and positive for another, and that is the widest of several such stretches. But to count as hyperbolic it has to be larger in size than ε₂ in both, and no such range is 0.05 eV wide. Within that stretch it comes nearest at 6.38 eV, where ε is 1.8 + 6.7i across c and −1.5 + 5.6i along c."]}, "run_times": {"this_property": ["r²SCAN single point with independent-particle optics (10 atoms, 324 k-points, 162-point k-mesh for the optics, 160 bands, k·p interpolation between the k-points): 2.0 min on 4 vCPUs (AMD EPYC)."]}}